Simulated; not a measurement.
{"material": "amorphous SiO₂/largely crystalline HfO₂ with an oxide layer of 50% Ca and 50% Sr", "family": "dipole layers between amorphous silica and largely crystalline hafnia", "design": {"dopant": "Sr", "codopant": "Ca", "share": 50}, "added_cations_1e14_per_cm2": {"Ca": 3.63, "Sr": 3.63}, "method": "Learned potentials made this structure. NEP89 quenched the two films, and PET-MAD relaxed them, and then, with every mass set to 25 u, melted the middle of the stack at 5000 K, held it at 3200 K for 4.5 ps, cooled it to 1400 K in 9 ps and then to 100 K, and relaxed it. r²SCAN at 500 eV (PAW, Γ point, dipole correction) then relaxed it for up to 12 steps, towards 0.12 eV/Å. Atoms tagged 0 stayed where the potentials put them, and those tagged 2 moved as one body. The undoped stacks' and crystalline oxides' values were calculated beforehand in the DFT code, with the same PAW files. A threshold shift is the vacuum step of a blank, which is the same stack with a layer of HfO₂, less this stack's.", "check_against_measurements": "This method missed its check: for six elements, differences between mean shifts were 0.32 V off, where 0.25 was allowed and predicting no change gives 0.44. That supports a large change's direction, and not its size. The other quantities are unchecked. No measured shift was compared for Ca. Measured with Sr alone, in other stacks: the most negative of five caps of unknown dose (Kirsch et al., Applied Physics Letters, 2008), whose shifts were 0.25 to 0.6 V in size (Sivasubramani et al., VLSI Symposium 2007).", "limits": "There is no silicon channel, gate metal or fixed charge, and the layer was put at the interface by hand. The potentials have no explicit long-range electrostatics. PET-MAD's energies favour large dipoles more than r²SCAN's do, so it probably exaggerates differences between layers. The slab's free faces can set its gap. The melt's height is fixed by an assumed volume for each oxide, which the added thickness mostly repeats.", "note": "This is one small glass. Its step scatters from glass to glass by 0.6 to 1.2 V, depending on the layer, so only the mean of many is a prediction. A state's shares are as the DFT code divides it among the atoms, and another division would give other shares.", "zero_of_the_shifts": "The blank only adds HfO₂ to HfO₂, which should shift nothing, yet its vacuum step lies 0.26 ± 0.05 V from that of the stack with no layer, for an unknown cause. So the zero of these shifts is unsure by about that much, and those from the blank were mostly more negative than the measured ones.", "threshold_shift_of_all_cells_V": {"mean": -1.178, "standard_error": 0.075, "cells": 127, "mean_from_the_stack_with_no_layer": -0.917}, "r2SCAN": {"vacuum_step_hafnia_less_silica_eV": -1.242, "slab_gap_eV": 4.181, "highest_filled_state_shares": {"O": 0.94, "Si": 0.04, "Hf": 0.0, "Sr": 0.0, "Ca": 0.02}, "lowest_empty_state_shares": {"O": 0.4, "Si": 0.0, "Hf": 0.6, "Sr": 0.0, "Ca": 0.0}, "threshold_shift_V": -0.619, "largest_force_left_eV_per_angstrom": 0.075, "dopants": {"Ca": {"effective_coordination_number": 4.06, "oxygen_bond_angstrom": 2.251, "share_of_its_oxygens_on_Si": 0.69, "share_of_its_oxygens_on_Hf": 0.38}, "Sr": {"effective_coordination_number": 5.58, "oxygen_bond_angstrom": 2.558, "share_of_its_oxygens_on_Si": 0.4, "share_of_its_oxygens_on_Hf": 0.65}}, "Si_O_Si_bridges": 42, "oxygens_on_one_Si": 12, "O_O_bonds": 0}, "structure_from_the_learned_potentials": {"cell_angstrom": [10.5, 10.5, 29.0], "elements": "O O O O Si O Si O O O O O Si O O Si Si Si O Si Si O O O Si O Si O O Si O O O Si O O O O O Si Si O O Si O O O O O Si Si O O O O O O Si Si O Si O O O Si Si O O Si O O Si O Hf Hf O O O O O O O O O O O O Hf O O Hf Hf O O O Hf Hf O O Hf O Hf Hf O Hf Hf Hf Hf O O Hf O Hf O O O O O O O O O O Hf O O O O Hf Hf Hf Hf O O O O Hf O Hf O O Hf O O Sr Ca O O Ca O O O Sr Sr O O O Ca Ca Sr", "tags": "0100111100100001010001101111000100100000111011001000101111110001101011012121122222111221122212221112111211211122221211112111212221121222222121111111111111111111", "positions_angstrom": [[7.958, 3.794, 7.793], [6.158, 8.872, 10.315], [5.118, 6.359, 5.493], [9.864, 5.05, 6.242], [2.856, 9.7, 9.745], [0.665, 2.835, 9.81], [3.096, 4.734, 11.179], [5.922, 1.058, 11.48], [9.252, 0.925, 7.945], [0.346, 1.408, 5.812], [4.023, 4.131, 12.458], [6.62, 9.999, 7.807], [1.799, 3.466, 8.756], [5.679, 4.941, 7.582], [5.818, 0.955, 5.634], [2.322, 8.978, 12.761], [1.825, 1.175, 6.489], [6.412, 9.928, 11.616], [1.164, 7.209, 6.7], [4.845, 2.131, 6.185], [5.746, 4.946, 5.949], [6.388, 3.337, 9.876], [8.258, 2.491, 11.504], [1.703, 10.051, 6.495], [0.767, 1.391, 10.525], [5.691, 9.378, 12.922], [9.937, 7.511, 12.529], [6.146, 5.681, 12.958], [5.318, 7.782, 7.823], [0.31, 5.913, 7.274], [3.46, 8.271, 6.148], [1.629, 4.663, 11.902], [8.858, 8.914, 8.974], [5.643, 9.071, 8.756], [2.712, 10.345, 13.474], [2.117, 8.838, 8.573], [7.311, 4.863, 5.484], [4.976, 3.59, 5.433], [1.847, 2.175, 7.777], [2.095, 8.552, 6.975], [8.982, 7.339, 9.499], [9.804, 7.46, 10.922], [7.504, 0.816, 9.638], [9.296, 1.217, 6.315], [1.792, 5.435, 14.526], [3.025, 3.796, 9.788], [4.357, 10.012, 9.074], [9.771, 6.56, 8.3], [7.626, 6.58, 9.73], [6.4, 3.652, 8.266], [5.002, 7.804, 6.223], [8.697, 2.614, 5.739], [2.83, 8.938, 11.184], [8.28, 0.032, 5.766], [9.975, 0.389, 10.313], [8.012, 9.981, 11.882], [3.677, 6.13, 10.775], [8.853, 0.014, 9.189], [7.014, 1.999, 10.612], [2.982, 7.723, 13.597], [6.719, 10.214, 6.17], [3.318, 1.574, 5.911], [5.481, 2.404, 7.695], [0.561, 1.49, 12.128], [0.858, 4.821, 13.311], [8.514, 4.124, 6.297], [2.103, 0.612, 10.024], [6.064, 8.851, 5.545], [4.951, 4.794, 13.658], [8.701, 7.872, 13.509], [1.253, 4.799, 8.007], [2.821, 6.68, 14.816], [6.355, 2.394, 21.743], [1.241, 7.748, 17.941], [7.82, 2.392, 23.136], [9.787, 0.458, 14.579], [10.349, 4.102, 19.95], [1.102, 5.894, 21.747], [1.102, 9.399, 21.743], [1.105, 2.397, 21.753], [9.078, 9.407, 21.546], [3.866, 7.648, 23.502], [4.687, 0.609, 19.838], [6.842, 1.047, 16.285], [0.06, 6.126, 17.743], [6.672, 4.14, 23.565], [3.829, 9.408, 21.547], [0.907, 0.745, 17.949], [1.567, 1.621, 16.366], [3.864, 4.146, 23.513], [5.242, 7.642, 22.037], [7.825, 5.891, 23.135], [10.47, 7.714, 19.864], [1.427, 7.647, 23.555], [9.08, 2.395, 21.554], [5.236, 0.644, 22.035], [9.114, 0.922, 12.624], [0.203, 3.52, 13.967], [8.024, 7.352, 19.076], [10.486, 0.647, 22.038], [2.707, 7.348, 19.216], [6.43, 7.894, 17.947], [3.78, 9.232, 19.441], [6.678, 7.642, 23.561], [8.957, 2.6, 19.381], [6.009, 0.718, 18.112], [7.825, 9.396, 23.132], [3.687, 2.663, 19.338], [10.013, 0.584, 19.784], [2.93, 4.441, 18.528], [2.574, 5.894, 23.132], [6.352, 9.394, 21.747], [2.573, 2.396, 23.141], [9.112, 4.146, 23.509], [7.399, 9.738, 18.591], [1.42, 0.644, 23.564], [2.288, 7.324, 16.211], [4.678, 2.208, 17.694], [2.134, 9.662, 18.377], [5.059, 4.138, 19.962], [9.112, 0.644, 23.51], [1.884, 1.927, 19.123], [4.955, 9.371, 17.802], [8.568, 1.823, 15.722], [6.669, 0.644, 23.561], [5.359, 6.18, 17.805], [3.862, 0.647, 23.509], [1.424, 4.148, 23.567], [10.49, 7.647, 22.034], [9.114, 9.237, 19.406], [9.347, 5.807, 19.338], [10.488, 4.144, 22.041], [8.159, 4.379, 18.681], [9.079, 5.897, 21.549], [9.116, 7.648, 23.503], [3.832, 5.892, 21.549], [2.573, 9.399, 23.131], [3.829, 2.399, 21.555], [5.237, 4.141, 22.04], [0.687, 8.556, 12.854], [6.353, 5.89, 21.75], [4.115, 5.836, 19.336], [5.149, 7.729, 19.915], [8.332, 3.706, 15.729], [5.346, 1.183, 14.09], [9.191, 8.845, 15.479], [5.518, 3.6, 14.547], [9.684, 1.974, 17.562], [6.372, 7.642, 14.119], [7.759, 1.769, 13.833], [10.199, 5.936, 13.014], [7.192, 8.024, 16.147], [6.271, 4.047, 17.043], [8.164, 4.23, 13.39], [4.289, 5.921, 14.743], [7.167, 1.914, 19.128], [10.218, 9.238, 17.595], [5.796, 6.444, 10.767], [1.402, 1.445, 14.203], [1.052, 4.008, 16.916]]}, "structure_after_r2SCAN": {"cell_angstrom": [10.5, 10.5, 29.0], "elements": "O O O O Si O Si O O O O O Si O O Si Si Si O Si Si O O O Si O Si O O Si O O O Si O O O O O Si Si O O Si O O O O O Si Si O O O O O O Si Si O Si O O O Si Si O O Si O O Si O Hf Hf O O O O O O O O O O O O Hf O O Hf Hf O O O Hf Hf O O Hf O Hf Hf O Hf Hf Hf Hf O O Hf O Hf O O O O O O O O O O Hf O O O O Hf Hf Hf Hf O O O O Hf O Hf O O Hf O O Sr Ca O O Ca O O O Sr Sr O O O Ca Ca Sr", "tags": "0100111100100001010001101111000100100000111011001000101111110001101011012121122222111221122212221112111211211122221211112111212221121222222121111111111111111111", "positions_angstrom": [[7.958, 3.794, 7.793], [6.168, 8.884, 10.308], [5.118, 6.359, 5.493], [9.864, 5.05, 6.242], [2.873, 9.702, 9.715], [0.649, 2.854, 9.779], [3.228, 4.681, 11.086], [6.002, 1.051, 11.512], [9.252, 0.925, 7.945], [0.346, 1.408, 5.812], [4.263, 4.136, 12.298], [6.62, 9.999, 7.807], [1.799, 3.466, 8.756], [5.679, 4.941, 7.582], [5.818, 0.955, 5.634], [2.46, 8.885, 12.699], [1.825, 1.175, 6.489], [6.48, 9.917, 11.614], [1.164, 7.209, 6.7], [4.845, 2.131, 6.185], [5.746, 4.946, 5.949], [6.397, 3.32, 9.871], [8.362, 2.468, 11.394], [1.703, 10.051, 6.495], [0.809, 1.399, 10.451], [5.81, 9.349, 12.94], [10.12, 7.436, 12.443], [6.371, 5.665, 12.819], [5.318, 7.782, 7.823], [0.31, 5.913, 7.274], [3.46, 8.271, 6.148], [1.816, 4.508, 11.889], [8.858, 8.914, 8.974], [5.643, 9.071, 8.756], [2.864, 10.216, 13.448], [2.117, 8.838, 8.573], [7.311, 4.863, 5.484], [4.976, 3.59, 5.433], [1.847, 2.175, 7.777], [2.095, 8.552, 6.975], [9.036, 7.348, 9.51], [9.995, 7.453, 10.84], [7.505, 0.796, 9.62], [9.296, 1.217, 6.315], [2.033, 5.376, 14.461], [3.079, 3.72, 9.726], [4.357, 10.012, 9.074], [9.771, 6.56, 8.3], [7.7, 6.591, 9.824], [6.4, 3.652, 8.266], [5.002, 7.804, 6.223], [8.697, 2.614, 5.739], [2.889, 8.91, 11.118], [8.28, 0.032, 5.766], [10.016, 0.384, 10.281], [8.086, 9.944, 11.827], [3.695, 6.096, 10.622], [8.855, 0.008, 9.183], [7.054, 1.992, 10.598], [3.164, 7.575, 13.379], [6.719, 10.214, 6.17], [3.318, 1.574, 5.911], [5.481, 2.404, 7.695], [0.671, 1.513, 12.045], [1.059, 4.753, 13.286], [8.514, 4.124, 6.297], [2.137, 0.622, 9.964], [6.064, 8.851, 5.545], [5.2, 4.751, 13.507], [8.864, 7.784, 13.378], [1.253, 4.799, 8.007], [3.094, 6.613, 14.659], [6.838, 2.408, 21.485], [1.656, 7.774, 17.752], [8.303, 2.406, 22.878], [10.051, 0.441, 14.414], [10.83, 4.123, 19.685], [1.585, 5.909, 21.488], [1.586, 9.413, 21.485], [1.588, 2.412, 21.495], [9.561, 9.422, 21.288], [4.349, 7.662, 23.244], [5.151, 0.62, 19.614], [7.281, 0.994, 16.115], [0.488, 6.146, 17.503], [7.155, 4.154, 23.307], [4.312, 9.423, 21.289], [1.369, 0.754, 17.703], [2.053, 1.619, 16.136], [4.348, 4.16, 23.255], [5.725, 7.657, 21.779], [8.308, 5.906, 22.877], [10.945, 7.737, 19.62], [1.91, 7.661, 23.297], [9.564, 2.41, 21.296], [5.719, 0.659, 21.777], [9.255, 0.876, 12.508], [0.399, 3.475, 13.979], [8.488, 7.377, 18.882], [10.969, 0.662, 21.78], [3.156, 7.367, 18.989], [6.875, 7.903, 17.77], [4.223, 9.239, 19.192], [7.161, 7.657, 23.303], [9.428, 2.623, 19.141], [6.464, 0.712, 17.928], [8.308, 9.41, 22.874], [4.137, 2.662, 19.097], [10.478, 0.608, 19.53], [3.39, 4.44, 18.28], [3.058, 5.909, 22.874], [6.835, 9.408, 21.489], [3.056, 2.41, 22.882], [9.595, 4.161, 23.251], [7.835, 9.747, 18.416], [1.904, 0.659, 23.306], [2.672, 7.34, 16.032], [5.094, 2.162, 17.447], [2.586, 9.673, 18.132], [5.523, 4.15, 19.691], [9.595, 0.658, 23.252], [2.342, 1.923, 18.889], [5.397, 9.379, 17.569], [8.938, 1.89, 15.546], [7.152, 0.659, 23.303], [5.784, 6.208, 17.568], [4.346, 0.662, 23.251], [1.907, 4.163, 23.309], [10.973, 7.662, 21.775], [9.569, 9.258, 19.167], [9.794, 5.818, 19.093], [10.972, 4.158, 21.783], [8.604, 4.399, 18.473], [9.562, 5.912, 21.291], [9.6, 7.663, 23.244], [4.315, 5.907, 21.291], [3.056, 9.414, 22.872], [4.312, 2.414, 21.297], [5.72, 4.155, 21.782], [0.831, 8.49, 12.852], [6.836, 5.905, 21.492], [4.548, 5.848, 19.092], [5.606, 7.742, 19.672], [8.566, 3.752, 15.568], [5.599, 1.138, 14.184], [9.589, 8.818, 15.264], [5.773, 3.558, 14.386], [10.16, 2.034, 17.313], [6.656, 7.604, 14.038], [8.008, 1.795, 13.728], [10.43, 5.878, 12.926], [7.625, 8.019, 15.982], [6.628, 4.049, 16.922], [8.368, 4.237, 13.22], [4.544, 5.856, 14.599], [7.633, 1.958, 18.866], [10.65, 9.268, 17.362], [5.806, 6.477, 10.727], [1.658, 1.416, 14.024], [1.477, 4.006, 16.732]]}, "run_times": ["melt and quench of 2 cells with the learned potential PET-MAD, 64 runs (160 atoms): 1,929 to 5,325 s each on 4 vCPUs (AMD EPYC, Intel Xeon).", "r²SCAN relaxation, 127 runs (160 atoms): 106 to 887 s each on 16 vCPUs (AMD EPYC, Intel Xeon).", "HSE06 single point, 4 runs (160 atoms): 398 to 723 s each on 16 vCPUs (AMD EPYC, Intel Xeon)."]}